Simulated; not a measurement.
{"material": "Ca on AlSb(001)", "family": "semiconductors under one contact", "design": {"semiconductor": "AlSb", "face": "(001)", "contact": "Ca"}, "name": "Ca on AlSb(001)", "semiconductor": "AlSb", "semiconductor_face": "(001)", "contact": "Ca", "contact_structure": "fcc", "contact_space_group": "Fm-3m", "spin": "none, so any magnetic order is left out", "terminating_element": null, "segregated_element": null, "method": "Periodic cells of alternating semiconductor and contact, each with two interfaces and its own orientation of the contact, which takes the strain. The learned potential PET-MAD chose each cell's endings and arrangement. Our DFT code then relaxed all but the semiconductor's middle in r²SCAN (PAW, 480 eV). A barrier joins r²SCAN's Fermi level to the bulk's HSE06 band edges through the electrostatic potential in that middle, with spin–orbit coupling in the valence edge. It and the interface energy are means of the cell's two interfaces. The interface energy is against the bulk semiconductor and the strained contact, whose strain energy is the learned potential's, at the chemical potentials given, which are in the middle of any range that is left free, and against the pure element for any added atoms. That with no reservoir has each cell at the potentials that favour it least, of those that the two crystals allow. A relaxation has settled once its forces are under 0.12 eV/Å and the next step promises under 0.03 eV, or once they are under 0.35 eV/Å and two steps have gained under 0.03 eV.", "check_against_measurements": {"summary": "The calculated electron barriers were compared with 84 published values, for cleanly laid metals and a few silicides on 16 semiconductors, and their difference between two semiconductors under one contact was 0.42 eV off (root mean square), or 0.38 eV without two partly finished cases. Diamond, SiC, GaN and ZnO were then set aside, as their barriers had been 0.6 to 1.2 eV off in separate checks of changing the contact, and on the other eleven it was 0.30 eV off, against 0.58 eV for predicting none, with barriers that were 0.16 eV too low on average, and nearly 0.4 eV on ZnS, ZnTe and CdTe. The difference between two contacts on one III–V crystal was worse than predicting none, and so was that between two nitrides or other such compounds on Si or Ge. On Ge, counting a later comparison, six of the seven contacts that were calculated under 0.35 eV measure 0.49 to 0.60. The ordered alloys, InAs, GaSb, AlSb, AlP, BP, BAs, BeTe, CdSe, the polar faces of CdS, compound contacts on any of these but Si and Ge, hole barriers, interface energies and the effect of changing the face are unchecked.", "properties": {"electron barrier": {"bar": "missed, with an error in a change of 0.42 eV, against a bar of 0.40 and 1.50 for predicting no change, once two partly finished cases are counted", "least_change_taken_as_resolved": "0.45 eV"}}, "failed": {"a barrier's change between two contacts on one III–V crystal": "an error in a change of 0.22 eV, against a bar of 0.40 and 0.17 for predicting no change", "a barrier's change between two nitrides or other such compounds on Si or Ge": "an error in a change of 0.36 eV, against a bar of 0.40 and 0.26 for predicting no change"}}, "notes": ["every interface is clean and at 0 K; the search lets the outer 3 to 4 Å of each crystal mix, which for a reactive metal can take up most or all of the contact, as that may be only 11 Å thick", "the search is short and can miss the lowest arrangement, and the barriers have no image lowering or band bending", "the k-mesh is shifted to leave out the zone's centre, so states at a band's very edge aren't sampled; a negative barrier means that the Fermi level lies in the band, and its size is rough", "VASP supplied the band edges' small steps from the k-mesh to the true extrema, and the spin–orbit shift"], "caution": "Some of these results are doubtful; see the notes after them.", "electron_barrier_eV": 0.48, "hole_barrier_eV": 1.1, "hse06_band_gap_eV": 1.57, "interface_energy_J_per_m2": -2.48, "interface_energy_with_no_reservoir_J_per_m2": -2.28, "values_are": "means over the cells", "cells_without_a_result": 0, "barrier_standard_error_eV": 0.35, "barrier_standard_error_is": "from the difference between a cell's two interfaces", "chemical_potentials_against_the_elements_eV": {"Al": -0.27, "Sb": -0.27, "Ca": 0.0}, "cells": [{"contact_face": "(100)", "contact_strains_percent": [-0.7, -0.7], "area_angstrom2": 76.4, "formula": "Al32Ca22Sb39", "electron_barrier_eV": 0.48, "hole_barrier_eV": 1.1, "interface_energy_J_per_m2": -2.48, "rough_electron_barriers_at_the_semiconductors_upper_and_lower_faces_from_the_field_in_its_middle_eV": [0.12, 0.83], "k_mesh": [4, 4, 1], "largest_force_eV_per_angstrom": 0.055, "relaxation_settled": true, "thickest_mixed_layer_angstrom": 6.1, "contact_atoms": 22, "contact_atoms_over_3.6_angstrom_from_the_semiconductors": 0, "structure_from_the_learned_potential": {"lattice_angstrom": [[8.74, 0.0, 0.0], [0.0, 8.74, 0.0], [3.512, 1.763, 36.923]], "species": ["Sb", "Sb", "Ca", "Sb", "Ca", "Ca", "Ca", "Ca", "Sb", "Sb", "Al", "Ca", "Al", "Ca", "Al", "Al", "Ca", "Sb", "Sb", "Sb", "Sb", "Al", "Al", "Al", "Al", "Sb", "Sb", "Sb", "Sb", "Al", "Al", "Al", "Al", "Sb", "Sb", "Sb", "Sb", "Al", "Al", "Al", "Al", "Sb", "Sb", "Sb", "Sb", "Al", "Al", "Al", "Al", "Sb", "Sb", "Sb", "Sb", "Al", "Al", "Al", "Al", "Sb", "Sb", "Sb", "Sb", "Al", "Al", "Al", "Al", "Sb", "Sb", "Sb", "Sb", "Al", "Al", "Al", "Al", "Ca", "Sb", "Sb", "Ca", "Ca", "Ca", "Sb", "Ca", "Sb", "Ca", "Ca", "Sb", "Ca", "Ca", "Sb", "Ca", "Ca", "Ca", "Ca", "Ca"], "cartesian_positions_angstrom": [[6.724, 7.997, -17.136], [2.361, 0.475, -16.881], [4.053, 6.394, -16.04], [5.758, 3.872, -15.931], [-0.051, 2.444, -15.844], [5.106, 1.043, -15.033], [7.204, 6.346, -14.534], [1.932, 8.249, -13.81], [1.375, 5.172, -14.421], [7.846, 0.642, -13.35], [4.909, 7.642, -12.641], [4.205, 4.454, -12.823], [3.683, 1.404, -12.276], [0.766, 2.874, -12.075], [6.157, 1.838, -11.55], [3.196, 6.848, -10.903], [8.591, 6.796, -11.091], [6.721, 4.282, -10.378], [2.063, 0.356, -10.086], [6.26, 8.467, -9.984], [2.326, 4.499, -10.009], [0.028, 4.367, -8.546], [8.55, 0.088, -8.489], [4.576, 4.335, -8.567], [4.204, 8.703, -8.375], [4.368, 6.476, -6.941], [4.382, 2.2, -6.956], [0.003, 6.58, -7.008], [-0.009, 2.238, -6.951], [6.555, 2.185, -5.408], [6.555, 6.555, -5.408], [2.185, 2.185, -5.408], [2.185, 6.555, -5.408], [6.555, 4.37, -3.863], [6.555, 0.0, -3.863], [2.185, 4.37, -3.863], [2.185, 0.0, -3.863], [0.0, 0.0, -2.318], [0.0, 4.37, -2.318], [4.37, 0.0, -2.318], [4.37, 4.37, -2.318], [0.0, 2.185, -0.772], [0.0, 6.555, -0.772], [4.37, 2.185, -0.772], [4.37, 6.555, -0.772], [2.185, 6.555, 0.772], [2.185, 2.185, 0.772], [6.555, 6.555, 0.772], [6.555, 2.185, 0.772], [2.185, 0.0, 2.318], [2.185, 4.37, 2.318], [6.555, 0.0, 2.318], [6.555, 4.37, 2.318], [4.37, 4.37, 3.863], [4.37, 0.0, 3.863], [0.0, 4.37, 3.863], [0.0, 0.0, 3.863], [4.37, 6.555, 5.408], [4.37, 2.185, 5.408], [0.0, 6.555, 5.408], [0.0, 2.185, 5.408], [6.55, 2.216, 6.976], [6.551, 6.521, 6.98], [2.18, 2.209, 6.875], [2.189, 6.513, 6.887], [2.26, 0.004, 8.379], [2.234, 4.345, 8.47], [6.458, 4.357, 8.656], [6.548, 0.008, 8.559], [0.153, -0.016, 9.931], [4.193, 3.464, 10.256], [0.063, 4.436, 9.963], [4.264, 0.898, 10.046], [4.241, 6.542, 9.903], [0.183, 6.55, 11.706], [0.197, 2.251, 11.606], [6.348, 4.255, 12.365], [6.516, 0.065, 11.889], [2.475, 4.526, 12.891], [4.786, 6.74, 13.296], [2.429, 8.712, 12.538], [5.866, 3.316, 15.71], [8.619, 2.254, 14.669], [8.046, 6.774, 14.941], [1.135, 4.575, 16.243], [4.944, 0.424, 15.297], [4.024, 5.869, 16.158], [1.832, 8.823, 15.685], [4.358, 8.284, 19.538], [1.244, 7.012, 18.244], [7.107, 4.782, 18.501], [3.047, 2.488, 17.487], [7.819, 1.246, 17.758]]}, "structure_relaxed_in_r2scan": {"lattice_angstrom": [[8.74, 0.0, 0.0], [0.0, 8.74, 0.0], [3.522, 1.822, 36.99]], "species": ["Sb", "Sb", "Ca", "Sb", "Ca", "Ca", "Ca", "Ca", "Sb", "Sb", "Al", "Ca", "Al", "Ca", "Al", "Al", "Ca", "Sb", "Sb", "Sb", "Sb", "Al", "Al", "Al", "Al", "Sb", "Sb", "Sb", "Sb", "Al", "Al", "Al", "Al", "Sb", "Sb", "Sb", "Sb", "Al", "Al", "Al", "Al", "Sb", "Sb", "Sb", "Sb", "Al", "Al", "Al", "Al", "Sb", "Sb", "Sb", "Sb", "Al", "Al", "Al", "Al", "Sb", "Sb", "Sb", "Sb", "Al", "Al", "Al", "Al", "Sb", "Sb", "Sb", "Sb", "Al", "Al", "Al", "Al", "Ca", "Sb", "Sb", "Ca", "Ca", "Ca", "Sb", "Ca", "Sb", "Ca", "Ca", "Sb", "Ca", "Ca", "Sb", "Ca", "Ca", "Ca", "Ca", "Ca"], "cartesian_positions_angstrom": [[6.687, 7.93, -17.176], [2.281, 0.398, -16.992], [3.97, 6.405, -16.039], [5.595, 3.836, -15.98], [-0.159, 2.49, -15.959], [5.055, 0.998, -15.103], [7.122, 6.286, -14.589], [1.782, 8.248, -13.954], [1.284, 5.114, -14.515], [7.75, 0.625, -13.407], [4.736, 7.553, -12.896], [4.111, 4.38, -12.915], [3.632, 1.279, -12.264], [0.742, 2.822, -12.108], [6.111, 1.735, -11.525], [2.989, 6.876, -11.213], [8.544, 6.841, -11.164], [6.73, 4.24, -10.387], [2.092, 0.338, -9.995], [6.372, 8.459, -9.848], [2.332, 4.502, -10.064], [0.044, 4.38, -8.581], [8.573, 0.123, -8.4], [4.576, 4.357, -8.617], [4.242, 8.715, -8.364], [4.373, 6.478, -6.932], [4.383, 2.228, -6.952], [0.01, 6.575, -6.981], [0.009, 2.288, -6.91], [6.555, 2.185, -5.408], [6.555, 6.555, -5.408], [2.185, 2.185, -5.408], [2.185, 6.555, -5.408], [6.555, 4.37, -3.863], [6.555, 0.0, -3.863], [2.185, 4.37, -3.863], [2.185, 0.0, -3.863], [0.0, 0.0, -2.318], [0.0, 4.37, -2.318], [4.37, 0.0, -2.318], [4.37, 4.37, -2.318], [0.0, 2.185, -0.772], [0.0, 6.555, -0.772], [4.37, 2.185, -0.772], [4.37, 6.555, -0.772], [2.185, 6.555, 0.772], [2.185, 2.185, 0.772], [6.555, 6.555, 0.772], [6.555, 2.185, 0.772], [2.185, 0.0, 2.318], [2.185, 4.37, 2.318], [6.555, 0.0, 2.318], [6.555, 4.37, 2.318], [4.37, 4.37, 3.863], [4.37, 0.0, 3.863], [0.0, 4.37, 3.863], [0.0, 0.0, 3.863], [4.37, 6.555, 5.408], [4.37, 2.185, 5.408], [0.0, 6.555, 5.408], [0.0, 2.185, 5.408], [6.553, 2.21, 7.006], [6.55, 6.529, 7.012], [2.185, 2.21, 6.873], [2.196, 6.525, 6.897], [2.272, 0.02, 8.374], [2.258, 4.342, 8.452], [6.453, 4.357, 8.661], [6.515, 0.012, 8.601], [0.163, -0.016, 9.949], [4.195, 3.443, 10.242], [0.086, 4.411, 9.969], [4.24, 0.873, 10.086], [4.122, 6.526, 10.138], [0.217, 6.508, 11.714], [0.24, 2.258, 11.608], [6.374, 4.233, 12.493], [6.575, 0.001, 11.991], [2.44, 4.464, 13.078], [4.744, 6.696, 13.301], [2.385, 8.669, 12.656], [5.803, 3.376, 15.688], [8.559, 2.12, 14.677], [8.087, 6.819, 14.977], [1.055, 4.505, 16.215], [5.082, 0.429, 15.317], [3.929, 5.913, 16.195], [1.957, 8.805, 15.801], [4.288, 8.217, 19.52], [1.194, 6.946, 18.299], [6.854, 4.865, 18.551], [3.096, 2.55, 17.555], [7.89, 1.351, 17.798]]}}], "notes_on_the_results": {"notes": ["in cell 1 the two interfaces together are rich in the semiconductor's anions, as the search could choose among a face's endings and add atoms; a real contact with fewer to draw on could have another barrier", "in cell 1 none of the contact's atoms is clear of the semiconductor's, so the Fermi level is the reacted layer's, which needn't be a metal", "in its cell the two crystals have mixed, so the interface isn't abrupt: the barrier there is that of the mixed layer found, and not of the contact's own crystal and face, and the interface energy includes the heat of that reaction, as far as this thin cell and short search let it go", "the search could add or remove atoms at the chemical potentials given, as if from a reservoir, and the interface energy includes what that gained; had the two crystals been their only source, with pure elements left over, the same cells would give −2.28 J/m², or less if those elements reacted in turn", "in cell 1 the thin contact has sheared, changed its structure or lost its order, as most atoms in its middle have left its crystal's sites, and the interface energy includes what that gained"]}, "run_times": ["structure search with the learned potential PET-MAD (93 atoms): 491 s on 16 vCPUs (Intel Xeon).", "r²SCAN relaxation in our DFT code (93 atoms): 120 s on 16 vCPUs (AMD EPYC).", "r²SCAN single point in our DFT code (93 atoms): 526 s on 16 vCPUs (Intel Xeon)."]}